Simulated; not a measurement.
{"formula": "AmO2(H2AsO4)2·H2O", "space_group": "C2/c", "property": "electric field gradients and quadrupole couplings", "method": {"name": "r²SCAN+rVV10", "program": "dft", "known_error": "In our tests on 74 crystals, none a known magnet or with a U, 83 quadrupole couplings lay typically 10% from the measured ones, but small ones can be far off, and in four salts with nearly degenerate d orbitals Fe's Mössbauer splittings were mostly 1.6 to 3 times too large."}, "notes": ["The gradients are for atoms at rest. Vzz is the tensor's principal value of largest size. A coupling is the size of eQVzz/h, for the isotope's tabulated quadrupole moment Q (Stone, IAEA, INDC(NDS)-0833, 2021). A site's number counts its element's sites in the structure's order.", "Spin–orbit coupling is left out, which can move the gradients at and beside Am. In our tests it moved some heavy elements' by next to nothing, and Bi's in Bi₂Se₃ by over half.", "The gradients are those of the magnetic state, whose order, uneven filling of the orbitals or slight distortion can give a site a gradient or an asymmetry that the structure's symmetry forbids. Where it makes a site's atoms differ, the largest is given. An NQR line leaves out the hyperfine field of that order, which would split it.", "Our tests had no ²H. Where water or a CH₃, NH₃ or NH₄ group turns, a measured coupling is an average, and can be far smaller.", "The remaining notes are on the crystal's structure and ground state.", "Nearly all the compounds of Am from which the hull is built are copies of like elements' compounds, so a missing competing phase is likelier than usual.", "A partly filled 5f shell has several states in r²SCAN, and a calculation can end in one that is up to 0.1 eV per atom above the lowest, with another gap and another ranking of the magnetic orders. In our tests against measurement, r²SCAN bound trivalent americium too weakly, by about 0.8 eV for each Am atom, and tetravalent by 0.4. So it can make americium divalent where it really isn't.", "r²SCAN puts the filled 5f levels of americium too high and the empty ones too low, so the real gap may be much wider than r²SCAN's, as it was by 1.5 to 2 eV in our tests of three dioxides.", "r²SCAN+rVV10 can choose the wrong magnetic order, or give one to a crystal that really has none."], "caution": "Some of these results are doubtful; see the notes after them.", "values": {"sites": {"Am": {"Vzz_1e21_V_per_m2": null}, "H1": {"Vzz_1e21_V_per_m2": 4.11, "asymmetry": 0.13, "isotope": "2H", "quadrupole_coupling_size_MHz": 0.284, "highest_NQR_line_MHz": 0.223}, "H2": {"Vzz_1e21_V_per_m2": 2.86, "asymmetry": 0.15, "isotope": "2H", "quadrupole_coupling_size_MHz": 0.197, "highest_NQR_line_MHz": 0.155}, "H3": {"Vzz_1e21_V_per_m2": 2.68, "asymmetry": 0.12, "isotope": "2H", "quadrupole_coupling_size_MHz": 0.185, "highest_NQR_line_MHz": 0.144}, "As": {"Vzz_1e21_V_per_m2": -5.05, "asymmetry": 0.49, "Vzz_axis": "at 34° to its shortest bond (to O)", "isotope": "75As", "quadrupole_coupling_size_MHz": 38.0, "highest_NQR_line_MHz": 19.7}, "O1": {"Vzz_1e21_V_per_m2": -16.5, "asymmetry": 0.6, "isotope": "17O", "quadrupole_coupling_size_MHz": 10.2, "highest_NQR_line_MHz": 2.89}, "O2": {"Vzz_1e21_V_per_m2": 3.08, "asymmetry": 0.08, "isotope": "17O", "quadrupole_coupling_size_MHz": 1.9, "highest_NQR_line_MHz": 0.571}, "O3": {"Vzz_1e21_V_per_m2": 13.4, "asymmetry": 0.94, "isotope": "17O", "quadrupole_coupling_size_MHz": 8.31, "highest_NQR_line_MHz": 2.22}, "O4": {"Vzz_1e21_V_per_m2": 13.1, "asymmetry": 0.25, "isotope": "17O", "quadrupole_coupling_size_MHz": 8.12, "highest_NQR_line_MHz": 2.41}, "O5": {"Vzz_1e21_V_per_m2": 13.1, "asymmetry": 0.41, "isotope": "17O", "quadrupole_coupling_size_MHz": 8.12, "highest_NQR_line_MHz": 2.36}, "O6": {"Vzz_1e21_V_per_m2": 12.9, "asymmetry": 0.98, "isotope": "17O", "quadrupole_coupling_size_MHz": 8.02, "highest_NQR_line_MHz": 2.13}}}, "structure": {"cell": {"a": 13.089, "b": 8.728, "c": 8.847, "beta": 125.47}, "sites": [["Am", "4e", 0, 0.1534, 0.25], ["H", "8f", 0.0611, 0.1884, 0.7537], ["H", "8f", 0.099, 0.3987, 0.081], ["H", "8f", 0.2432, 0.1107, 0.2204], ["As", "8f", 0.1873, 0.5056, 0.4415], ["O", "4e", 0, 0.8766, 0.25], ["O", "8f", 0.0559, 0.1549, 0.481], ["O", "8f", 0.0715, 0.4159, 0.9508], ["O", "8f", 0.1299, 0.3605, 0.2895], ["O", "8f", 0.1958, 0.0442, 0.3417], ["O", "8f", 0.2259, 0.3488, 0.8525]], "relaxed_in": "r²SCAN+rVV10", "starting_structure": "a guess, made by putting other elements into another crystal's structure, with its cell estimated from like compounds, by learned potentials and a fit to DFT's volumes"}, "ground_state": {"method": "r²SCAN+rVV10", "program": "dft", "energy_above_hull_meV_per_atom": 15, "magnetic_order": "ferromagnetic", "kind_of_order_is_decided_in_this_method": false}, "notes_on_the_results": {"notes": ["In 10²¹ V/m², Vzz comes out as +182 (asymmetry 0.01) at Am. That isn't given as a value, since the f shell may be partly filled, and this calculation can't be relied on for which of its orbitals are filled.", "By Löwdin's projections, As's p orbital along the axis of Vzz holds 0.65 electrons, and the two across it 0.65 each on average. These counts move charge from anions to cations, so they compare only between sites with like neighbours, and to about 0.03 electron. In our tests an imbalance of under 0.2 electron followed the gradient poorly.", "Where the asymmetry is near 1, Vzz's sign and axis say little.", "The remaining notes are on the crystal's structure and ground state.", "The ground state's moments on americium are the spins alone, without the orbital moments that spin–orbit coupling brings. The real moments on americium, and their order, may be quite different, or they may vanish.", "The magnetic order is undecided, since the lowest states are too close to rank with confidence."]}, "run_times": {"this_property": ["r²SCAN+rVV10 single point with electric field gradients (40 atoms, 100 k-points, spin-polarised): 1.8 min on 16 vCPUs (Intel Xeon).", "r²SCAN+rVV10 single point (40 atoms, 100 k-points, spin-polarised): 87 s on 16 vCPUs (Intel Xeon).", "Together these used 51 vCPU-minutes."]}}